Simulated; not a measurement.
{"formula": "Pb7SeBr12", "space_group": "R-3", "property": "Bader charges", "method": {"name": "r²SCAN+rVV10, with Bader's analysis of the density", "program": "our DFT code", "known_error": "In our tests on over 100 crystals, our DFT code's and VASP's mean charges of an element differed by 0.01 e in the median, and by about 0.3 e at most, in perchlorates, where our DFT code's match a calculation with all the electrons."}, "notes": ["A Bader charge is not an oxidation state: in a salt it's usually smaller, and in an alloy it also counts how the atoms share the space.", "Our own script averages the atoms' charges, and gives any maximum of the density on a bond between two like atoms of a non-metal or metalloid to those atoms.", "The values leave out spin–orbit coupling.", "The remaining notes are on the crystal's structure and ground state.", "Without spin–orbit coupling, the gap in r²SCAN+rVV10 of a halide of Tl or Pb is typically about 10% too narrow.", "With spin–orbit coupling a gap in r²SCAN+rVV10 is usually too narrow, so it needn't be nearer the real one than the gap without."], "values": {"mean_charges_e": {"Pb": 1.16, "Se": -0.98, "Br": -0.6}, "mean_basin_volumes_Å3": {"Pb": 25.2, "Se": 33.2, "Br": 41.6}}, "structure": {"cell": {"a": 15.43, "c": 10.648}, "sites": [["Pb", "3a", 0, 0, 0], ["Pb", "18f", 0.0489, 0.1813, 0.3311], ["Se", "3b", 0, 0, 0.5], ["Br", "18f", 0.0294, 0.5921, 0.1602], ["Br", "18f", 0.0463, 0.1776, 0.8328]], "relaxed_in": "r²SCAN+rVV10", "starting_structure": "a calculated one from the Alexandria database"}, "ground_state": {"method": "r²SCAN+rVV10", "program": "our DFT code", "energy_above_hull_meV_per_atom": 58, "magnetic_order": "none"}, "notes_on_the_results": {"notes": ["The basins leave out 3% of the cell, where the density is under 0.001 electrons per bohr³."]}, "run_times": {"this_property": ["Our DFT code, r²SCAN+rVV10 single point with Bader charges (20 atoms, 4×4×4 k-mesh): 20 s on 16 vCPUs (Intel Xeon)."]}}